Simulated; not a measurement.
{"material": "amorphous As₁₁Te₅₉Se₃₀", "nominal_atomic_percent": {"As": 11.0, "Se": 30.0, "Te": 59.0}, "how_its_cells_were_made": "A learned potential (a NEP) cooled 6 melts of about 100 atoms (starting temperature 1200 K) at 0.7 K/ps, under 0.3 GPa, and another, PET-MAD, annealed them. VASP, in r²SCAN+rVV10 without spin, then relaxed each glass's atoms and volume at 0 K. The melts were cooled under a load, which was chosen to bring six trial glasses near their measured densities. So fast a quench leaves more disorder than a real glass has, and the composition may really crystallise or unmix.", "cell": "Number 4 of 6. One cell's values scatter about the glass's.", "atoms_in_the_cell": {"As": 12, "Se": 31, "Te": 61}, "structure": {"method": "A learned potential's quench, last relaxed in r²SCAN+rVV10 by our DFT code.", "cubic_cell_side_angstrom": 15.266, "positions_angstrom": {"As": [[9.9, 5.27, 9.46], [8.95, 12.17, 10.96], [10.87, 6.95, 14.16], [10.04, 8.59, 10.82], [14.88, 6.49, 12.21], [2.17, 11.33, 3.12], [1.64, 3.12, 11.0], [3.98, 1.28, 12.75], [6.14, 7.64, 1.21], [12.82, 3.72, 11.22], [14.41, 11.65, 4.77], [12.51, 0.36, 10.13]], "Se": [[3.38, 2.48, 14.76], [1.55, 1.18, 12.43], [0.24, 3.52, 2.11], [10.68, 4.72, 11.7], [4.39, 10.54, 3.67], [12.71, 5.26, 6.79], [7.22, 2.76, 4.62], [10.56, 10.69, 9.8], [6.88, 11.24, 10.15], [3.77, 8.05, 0.98], [1.06, 14.38, 1.1], [1.46, 11.97, 5.33], [8.13, 12.01, 3.71], [11.81, 8.57, 12.55], [7.58, 2.52, 9.47], [1.33, 9.04, 3.19], [12.26, 13.3, 10.44], [6.16, 7.9, 3.6], [14.84, 0.53, 9.51], [13.97, 13.64, 3.5], [4.05, 3.0, 10.98], [2.36, 1.89, 7.65], [4.04, 6.29, 7.72], [8.54, 6.99, 13.66], [10.02, 1.34, 6.32], [12.58, 1.8, 14.61], [12.5, 11.54, 15.26], [13.72, 12.09, 7.06], [10.8, 8.14, 1.01], [11.15, 7.33, 9.09], [14.11, 5.5, 10.18]], "Te": [[7.41, 9.43, 13.21], [2.28, 0.75, 2.7], [7.39, 6.41, 7.33], [8.82, 13.13, 14.95], [0.97, 10.29, 13.8], [1.92, 5.34, 1.64], [7.53, 6.28, 10.08], [8.0, 0.25, 4.91], [12.36, 15.07, 12.75], [4.74, 8.47, 9.17], [4.23, 4.55, 2.89], [11.76, 14.74, 6.71], [9.34, 1.23, 12.48], [14.61, 2.4, 7.72], [5.86, 13.93, 1.43], [12.42, 9.81, 7.36], [7.18, 4.02, 15.16], [4.61, 10.41, 6.24], [13.74, 8.03, 5.7], [5.37, 2.41, 1.14], [10.04, 8.21, 4.87], [14.32, 4.4, 4.5], [7.11, 10.05, 0.66], [10.4, 11.03, 13.82], [1.18, 12.73, 10.75], [6.85, 0.16, 8.85], [3.65, 8.32, 13.7], [2.43, 8.74, 10.53], [3.08, 2.99, 5.23], [1.12, 7.7, 6.34], [4.28, 5.9, 12.48], [14.49, 12.55, 14.07], [2.83, 14.64, 7.42], [1.66, 5.79, 8.36], [7.14, 2.97, 12.07], [8.28, 9.03, 6.83], [8.7, 12.38, 6.25], [1.66, 4.93, 13.04], [5.6, 11.79, 12.41], [4.36, 11.99, 0.1], [4.3, 14.34, 3.66], [2.5, 13.86, 14.3], [13.83, 4.4, 13.64], [3.6, 13.74, 9.9], [8.23, 6.38, 3.78], [7.38, 14.21, 12.82], [14.73, 8.32, 14.93], [10.1, 2.61, 14.93], [11.91, 3.18, 8.08], [14.15, 0.27, 5.45], [5.96, 12.78, 6.66], [0.94, 10.57, 9.07], [5.58, 3.31, 6.43], [12.45, 2.54, 3.78], [10.36, 12.04, 2.55], [10.65, 4.31, 2.41], [9.34, 14.18, 9.22], [8.95, 0.95, 2.15], [14.32, 9.45, 2.15], [11.25, 14.71, 2.62], [12.39, 6.55, 2.26]]}}, "density": {"method": "The volume that VASP's r²SCAN+rVV10 gave after the learned potential's quench.", "known_error": "It was about 4% under the measured density in 32 chalcogenide glasses and films.", "g_per_cm3": 5.19}, "thermal_conductivity": {"method": "Calculated by the harmonic theory of Allen and Feldman, in r²SCAN+rVV10 without spin, by our plane-wave PAW DFT code. That relaxed the cell's atoms again at its volume, to 0.003 eV/Å, and found its force constants by perturbation theory, at 300 eV and Γ. They were interpolated to 4×4×4 wavevectors, with the long-ranged forces of the Born charges. A mode's diffusivity sums its couplings to the others by the heat flux, and we gave that sum's delta function a Gaussian's standard deviation of 0.26 meV, which is four spacings of the lower half of the modes. The modes have Bose–Einstein statistics, and the structure is frozen at every temperature. Anharmonicity, the long free paths of sound waves, any electrons' heat and a film's interfaces are left out.", "known_error": "It usually reads low, and it failed its check on changes. For about 35 chalcogenide glasses and films at room temperature, it gave a median of about 0.75 of the measured value, and 0.6 to 1.15 for eight in ten. Most bulk selenides read about 0.7, as did Ge₂Sb₂Te₅, the best-measured film, while one laboratory's films and two Te-rich glasses mostly read high. It followed the changes among bulk Ge–Ga–Se glasses, but among like tellurides it did worse than assuming none. Other temperatures are unchecked, and many such glasses soften or crystallise below 600 K.", "cautions": ["Some of these results are doubtful; see the notes after them."], "at_300_k_w_per_m_k": 0.129, "along_x_y_and_z_at_300_k_w_per_m_k": [0.137, 0.123, 0.129], "by_temperature_w_per_m_k": {"100 K": 0.123, "150 K": 0.127, "200 K": 0.128, "250 K": 0.129, "300 K": 0.129, "400 K": 0.13, "500 K": 0.13, "600 K": 0.13}, "notes_on_the_results": {"cautions": ["In this cell, some interpolated modes away from Γ are imaginary, and are left out."]}}, "dielectric_response": {"method": "Perturbation theory in r²SCAN+rVV10 by our DFT code, on one shifted k-point, with the ions' part from the harmonic modes at Γ. One soft mode can dominate that part in a cell.", "known_error": "These weren't checked against measurements, and defect levels in a quenched cell's gap can inflate them. In 99 chalcogenide cells the electronic constant was a median 6% above that of a method in VASP, and the static one 9%. In this cell, the program warned that the k-points may be too few for this response.", "electronic_dielectric_constant": 14.3, "static_dielectric_constant": 26.5, "mean_born_charges_e": {"As": 1.81, "Se": -1.29, "Te": 0.3}}, "run_times": ["r²SCAN+rVV10 relaxation, perturbation theory with a field and Allen–Feldman sums in our DFT code (104 atoms): 4,103 s on 16 vCPUs (AMD EPYC)."]}